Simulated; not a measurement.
{"fragment": "C2H5", "formula": "C2H5", "covered_by": "N*, 16 in the cell, or 10.9 a nm²", "face": "θ-CuAl₂(001)", "about": "Part of a network of reactions for the thermal atomic layer deposition of CuAl2 on itself. The slab was cut from the crystal at rev-vdW-DF2's lattice (a = 6.044, c = 4.870 Å), and is 7.1 Å thick, with its lowest 55% of atoms held and Al outermost. In rev-vdW-DF2 it had the lowest surface energy of 29 endings of 9 low-index faces that aren't polar, each in its smallest cell, at chemical potentials midway between those of the film's equilibria with its two neighbouring solids. In rev-vdW-DF2's tests of this slab with Cl, CO and an adatom, a finer k-mesh than the energies' moved an energy of adsorption by up to 0.07 eV (5.8%), a wider cell (where the site was the same) by 0.02 eV (1.8%), and more held layers by 0.10 eV (8.0%), where the percentages are of those energies' mean size. The film is taken to be this form of the crystal, though it may grow in another, or be amorphous.", "method": "Plane-wave PAW DFT in our DFT code. rev-vdW-DF2 made the structures and vibrations, from starts that learned potentials proposed, and r²SCAN+rVV10, optB88-vdW and RPBE are single points on those structures. optB88-vdW is close kin to rev-vdW-DF2, so their agreement shows little. RPBE has no dispersion, so it binds large fragments too weakly, to the slab and to each other. A star marks what is adsorbed. Energies are electronic, with no zero-point energy unless they say so. PET-MAD ran with D3 dispersion. The slab is Al64Cu24, with its lowest 48 atoms held, in a cell of 1.46 nm² by 25 Å, with a dipole correction. Its k-mesh is 3×3 for structures and 3×3 for energies, which are extrapolated from a Gaussian smearing of 0.2 eV. Each energy had a search for lower electronic states. rev-vdW-DF2's also tested for a magnet, and the other methods have spin only where it found one. In a bond or a structure the slab's atoms are marked (s) and the layer's (l), and z is from the slab's highest atom under the layer alone. Atoms count as bonded within 1.22 times the sum of their covalent radii plus 0.1 Å, and hollows of different stacking aren't told apart. Wavenumbers are with the slab held still, so by the reduced mass the stretch of a bond to one of its atoms is too low, by up to about half where that atom is much the lighter. The layer is held still too, so the stretch of a heavy atom's bond to one of its light atoms can be several times too low. The layer's copies are spectators, and whatever the equation names is added to them. Every structure has that same count, which stay whole on the slab but are arranged anew, and its energy is taken against the layer alone, as its own search arranged it, which needn't be the lowest way. What is added can squeeze the spectators into the rest of a small cell, which can cost more than on a wide face at this coverage. Only a metal atom that is added, bare or in a complex, may bond to spectators, and not if one of its ligands is their like. Any other bond to one counts as another species, and so as another step. Whether such a layer would form, or last at a process's temperature, isn't tested here.", "the_layer_alone_in_rev-vdW-DF2": {"copies_by_their_bonds": {"N to 3 Al and 1 Cu": 8, "N to 3 Al": 8}, "it_rebuilds_the_face": "It moves atoms of the slab by up to about 1.4 Å."}, "known_errors": ["Against 9 binding energies of H, O and small molecules on Ru, Rh and Ir, derived from measurements, the mean absolute error was 0.33 eV (29% of the mean size) in rev-vdW-DF2, 0.49 (43%) in r²SCAN+rVV10, 0.33 (29%) in optB88-vdW and 0.29 (25%) in RPBE. In rev-vdW-DF2, all of them were too strong. RPBE's error is mostly that of NH₃ and two alkanes, which it binds too weakly or not at all. In rev-vdW-DF2, 7 differences between them of over 0.2 eV (0.61 on average) were 25% off, and 100% had the right sign. So rev-vdW-DF2 missed our pass mark (0.2 eV and 25%, with differences under 50% off and 85% right in sign). Trends between faces are barely tested. No measured case had a halogen, a precursor or a large ligand, or was on Mo or a compound.", "That check is of clean faces. Among spectators only two values were checked, water's binding among O on Ru and CO's barrier to burning among O on Rh (with 0.44 of a layer, against the measured 0.5), and the mean absolute error was 0.18 eV (20% of the mean size) in rev-vdW-DF2, 0.33 (37%) in r²SCAN+rVV10, 0.18 (21%) in optB88-vdW and 0.27 (30%) in RPBE. These are too few for a pass.", "A lower arrangement may exist. A fragment that is no step's reactant has seldom had such a start.", "Of 161 random states and tops on covered faces, a search twice as long from another seed found one lower by over 0.1 eV for 29 (18%), by 1.12 eV at most, and only a higher one for 25. It found one for 1 of the 2 that had none.", "In 14 random cases with no spin in the narrower cells, VASP's r²SCAN+rVV10 gave the saddles' heights over their two ends within 0.008 eV of this program's on average (1.0% of their mean size), and 0.04 eV at worst."], "search": "The learned potential PET-MAD relaxed 56 starts, and then 32 changes to the lowest. Some were set aside, as two spectators came within bonding distance (22 starts); it bonded to a spectator (7 starts); one of the slab's atoms left its site (2 starts). Another learned potential relaxed the lowest again. DFT relaxed 3 of the proposed structures.", "reaction": "2 CH4(g) → C2H5* + 1.5 H2(g)", "its_energy_eV": {"covered": {"rev-vdW-DF2": 1.13, "r²SCAN+rVV10": 1.28, "optB88-vdW": 0.96, "RPBE": 1.7, "range": "0.74 eV, 58% of their mean size (0.32 eV without RPBE)", "signs": "agree"}, "clean": {"rev-vdW-DF2": 0.85, "r²SCAN+rVV10": 1.01, "optB88-vdW": 0.77, "RPBE": 1.36}}, "rise_from_the_clean_face_eV": {"rev-vdW-DF2": 0.28, "r²SCAN+rVV10": 0.27, "optB88-vdW": 0.19, "RPBE": 0.34, "range": "0.15 eV, 56% of their mean size (0.09 eV without RPBE)", "signs": "agree"}, "in_rev-vdW-DF2": {"bonded": "C to 1 Al", "bonded_on_the_clean_face": "C to 1 Al", "bonds_to_the_slab_Å": {"C1–Al(s)": [2.0]}, "own_bonds_Å": {"C1–H2": 1.11, "C1–H3": 1.11, "C1–C4": 1.54, "C4–H5": 1.1, "C4–H6": 1.1, "C4–H7": 1.1}, "bader_charge_e": -0.76, "bader_charges_e": {"C1": -0.61, "H2": -0.04, "H3": -0.04, "C4": 0.03, "H5": -0.04, "H6": -0.03, "H7": -0.02}, "work_function_eV": {"the_layer_alone": 3.91, "with_it": 4.19}, "to_the_nearest_spectators_Å": ["C1–N(l) 3.12", "H2–N(l) 3.14", "C1–N(l) 3.17"], "structure_Å": "C1 0.00 0.00 2.42; H2 -0.91 -0.62 2.57; H3 0.83 -0.59 2.86; C4 -0.14 1.33 3.17; H5 -0.99 1.92 2.79; H6 0.76 1.96 3.06; H7 -0.31 1.20 4.26; Al(s) 0.39 0.25 0.47; N(l) -1.12 1.32 -0.18; N(l) -2.56 -1.73 0.15; N(l) 0.50 -1.77 -0.17"}, "notes_on_the_results": {"doubts": ["C2H5*, with the layer, moves an atom of the slab by about 1.59 Å, so it doesn't simply lie on the face as that was cut."]}, "run_times": ["a search for a fragment's layers with the learned potential PET-MAD (112 atoms): 2,345 s on 16 vCPUs (AMD EPYC).", "anneals by molecular dynamics, and relaxations with a learned potential, and not DFT (104 atoms): 102 s on one shared H100.", "relaxations with a learned potential, and not DFT, 2 runs (104 to 111 atoms): 1 s each on one shared H100.", "rev-vdW-DF2 relaxation of a slab in our DFT code, 7 runs (104 to 111 atoms): 72 to 327 s each on 16 vCPUs (AMD EPYC).", "rev-vdW-DF2 single point on a slab in our DFT code, with a search for lower electronic states, 4 runs (104 to 111 atoms): 68 to 798 s each on 16 vCPUs (AMD EPYC, Intel Xeon).", "a search for a fragment's poses with the learned potential PET-MAD (95 atoms): 159 s on 16 vCPUs (AMD EPYC).", "a search for a fragment's poses among spectators with the learned potential PET-MAD (111 atoms): 428 s on 16 vCPUs (Intel Xeon).", "r²SCAN+rVV10 single point on a slab in our DFT code, with a search for lower electronic states, 2 runs (104 to 111 atoms): 188 to 205 s each on 16 vCPUs (AMD EPYC, Intel Xeon).", "optB88-vdW single point on a slab in our DFT code, with a search for lower electronic states, 2 runs (104 to 111 atoms): 48 to 113 s each on 16 vCPUs (AMD EPYC).", "RPBE single point on a slab in our DFT code, with a search for lower electronic states, 2 runs (104 to 111 atoms): 44 to 62 s each on 16 vCPUs (AMD EPYC).", "rev-vdW-DF2 force constants of an adsorbate by finite differences in our DFT code, 2 runs (111 atoms): 655 to 1,104 s each on 16 vCPUs (AMD EPYC, Intel Xeon)."]}